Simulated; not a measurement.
{"formula": "C26H32Cl2N4NiO2", "space_group": "P-1", "property": "band gap and magnetic moments under pressure", "method": {"name": "r²SCAN+rVV10, from cells of slightly less and more volume with the shape and atoms relaxed, at 0 K", "program": "dft", "known_error": "In our tests of r²SCAN on nine mostly stiff crystals without moments, the gap's dE/d ln V was on average 1.0 eV from the measured one and its dE/dP 7 meV per GPa, though a soft crystal's error per GPa can be many times that, and those tests say nothing of a magnet's slopes."}, "notes": ["Its molecules, chains or layers are only weakly bound to one another, so the modulus, and any slope per GPa, is rough.", "The remaining notes are on the crystal's structure and ground state.", "Without a U, the gap in r²SCAN+rVV10 of a compound with moments on an open d shell can be several times too narrow.", "r²SCAN+rVV10 can choose the wrong magnetic order, or give one to a crystal that really has none."], "caution": "Some of these results are doubtful; see the notes after them.", "structure": {"cell": {"a": 5.504, "b": 9.194, "c": 12.331, "alpha": 104.55, "beta": 92.25, "gamma": 100.9}, "sites": [["N", "2i", 0.1247, 0.7999, 0.009], ["N", "2i", 0.1769, 0.2783, 0.3188], ["H", "2i", -0.0072, 0.2356, 0.3183], ["H", "2i", 0.0651, 0.7926, 0.085], ["H", "2i", 0.0377, 0.1036, 0.4569], ["H", "2i", 0.0601, 0.8317, 0.3408], ["H", "2i", 0.0918, 0.6105, 0.4603], ["H", "2i", 0.2049, 0.3869, 0.3099], ["H", "2i", 0.2336, 0.4073, 0.7133], ["H", "2i", 0.2461, 0.1713, 0.191], ["H", "2i", 0.3142, 0.827, 0.0187], ["H", "2i", 0.3043, 0.074, 0.6144], ["H", "2i", 0.3212, 0.3787, 0.0115], ["H", "2i", 0.332, 0.8628, 0.2719], ["H", "2i", 0.3801, 0.6627, 0.8493], ["H", "2i", 0.3536, 0.5827, 0.6176], ["H", "2i", 0.4276, 0.0682, 0.1298], ["H", "2i", 0.469, 0.6325, 0.1492], ["Ni", "1a", 0, 0, 0], ["C", "2i", 0.0385, 0.6572, 0.9273], ["C", "2i", 0.1097, 0.4556, 0.7722], ["C", "2i", 0.1286, 0.6296, 0.2282], ["C", "2i", 0.1929, 0.5985, 0.8484], ["C", "2i", 0.2016, 0.4256, 0.073], ["C", "2i", 0.2202, 0.7831, 0.3121], ["C", "2i", 0.2298, 0.1647, 0.4745], ["C", "2i", 0.2834, 0.5669, 0.1502], ["C", "2i", 0.2828, 0.6743, 0.4782], ["C", "2i", 0.3238, 0.2625, 0.4093], ["C", "2i", 0.3786, 0.1491, 0.5629], ["C", "2i", 0.3768, 0.7698, 0.411], ["C", "2i", 0.4288, 0.6587, 0.5672], ["O", "2i", 0.2935, 0.1198, 0.1158], ["Cl", "2i", 0.2661, 0.0358, 0.85]], "relaxed_in": "r²SCAN+rVV10", "starting_structure": "a measured one from the Crystallography Open Database"}, "values": {"gap_slope_with_pressure_meV_per_GPa": 9.2, "gap_slope_with_log_volume_eV": -0.13, "least_direct_gap_slope_with_log_volume_eV": 0.38, "log_moment_slope_with_log_volume": null, "hydrostatic_bulk_modulus_GPa": 14.4}, "ground_state": {"method": "r²SCAN+rVV10", "program": "dft", "energy_above_hull_meV_per_atom": 122, "band_gap_eV": 2.41, "magnetic_order": "ferromagnetic", "kind_of_order_is_decided_in_this_method": false}, "notes_on_the_results": {"notes": ["With 2% less and more volume (steps of 0.02 in ln V), and the shape and atoms relaxed, in the same magnetic order, the pressure changes by +0.31 and −0.26 GPa, which is a bulk modulus of 14.4 GPa. Each 1% of volume changes a by 0.47%, b by 0.26% and c by 0.38%, and the angles too.", "The r²SCAN+rVV10 gap changes by +3 meV when squeezed and by −2 meV when stretched, so dE/d ln V is −0.13 eV and dE/dP is 9.2 meV per GPa.", "The least direct gap changes by −8 meV when squeezed and by +7 meV when stretched, so its dE/d ln V is 0.38 eV and its dE/dP is −26.4 meV per GPa.", "The moments are too weak for a slope, at 0.033 μB per atom. From the squeezed cell to the stretched one, the integral of the spin density's size is 0.033, 0.033 and 0.033 μB per atom.", "A slope of under 1 eV in the volume is within the method's error, so even its sign is unsure.", "The remaining notes are on the crystal's structure and ground state.", "Its volume ends 7% smaller than in the measured structure from which it began. The calculation leaves out thermal and zero-point expansion.", "The magnetic order is undecided, since the lowest states are too close to rank with confidence.", "The gap depends on the order: in r²SCAN+rVV10 and on the same k-points, another state, with opposed spins and no net moment, has a gap that is 0.08 eV wider."]}, "run_times": {"this_property": ["r²SCAN+rVV10 relaxation in a fixed cell, 11 runs (67 atoms, 80 k-points, spin-polarised): from 89 s (1 step) to 8.1 min (8 steps) on 16 vCPUs, summing to 53 min.", "r²SCAN+rVV10 single point with band energies, 3 runs (67 atoms, 80 k-points, bands at 44 k-points, spin-polarised): 77 to 86 s each on 16 vCPUs (Intel Xeon), summing to 4.1 min.", "Together these used 15 vCPU-hours."]}}